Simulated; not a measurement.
{"formula": "KYBeF6", "space_group": "P2_1/m", "property": "lattice thermal conductivity", "of": {"temperature_K": 600}, "method": {"name": "the phonons' Boltzmann equation with three-phonon, four-phonon and isotope scattering, and wave-like tunnelling between branches, on forces from r²SCAN", "program": "The DFT code, phono3py 4.13 and FourPhonon 1.3, with our own scripts for the force constants", "known_error": "In our tests near 300 K, some in PBEsol, crystals that were too anharmonic for this method or had imaginary modes came out at 0.3 to 4 times the measured value."}, "notes": ["The crystal is taken as perfectly ordered, and any mixing of its elements on one kind of site, as in a solid solution, would usually lower the conductivity, and greatly if their masses differ widely.", "An element's sites are numbered in the order in which the structure lists them.", "Wavevectors q are in the reciprocal axes of the conventional cell.", "The remaining notes are on the crystal's structure and ground state.", "The gap of a halide in r²SCAN is typically 25 to 35% too narrow, by our tests."], "caution": "Some of these results are doubtful; see the notes after them.", "structure": {"cell": {"a": 6.309, "b": 5.821, "c": 6.959, "beta": 112.8}, "sites": [["K", "2e", 0.0693, 0.25, 0.2073], ["Y", "2e", 0.3862, 0.25, 0.8203], ["Be", "2e", 0.7661, 0.25, 0.535], ["F", "2e", 0.5486, 0.25, 0.5815], ["F", "2e", 0.9845, 0.25, 0.7409], ["F", "4f", 0.2279, 0.5365, 0.5962], ["F", "4f", 0.319, 0.5019, 0.038]], "relaxed_in": "r²SCAN", "starting_structure": "a calculated one from the Materials Project"}, "values": {"conductivity_W_per_m_K": null}, "ground_state": {"method": "r²SCAN", "program": "dft", "energy_above_hull_meV_per_atom": 0, "magnetic_order": "none"}, "notes_on_the_results": {"notes": ["The conductivity isn't settled, since at 600 K the calculated widths of its phonons are on average 16.6% of their frequencies, counting none as over 100%, and we trust this perturbation theory only up to 8%. Without four-phonon scattering, whose calculated rates are unsure once they are so high, the mean width would be 8.7%. The fitted force constants give no imaginary phonon.", "The solution itself came to 0.96 W/(m K), as a mean over directions. That and the figures below may be far off, and count as no values. In our tests, crystals that were too anharmonic mostly came out at 0.4 to 0.9 times their measured conductivities, but CuI at 4 times. The force constants were fitted to the forces in 78 randomly displaced supercells, with Born charges found by perturbation theory with r²SCAN.", "By direction, the solution came to 0.95 W/(m K) along a, 1.12 along b and 0.83 along c, and its principal values are 0.81, 0.95 and 1.12. The lowest lies 2° from the normal to a and b.", "The heat capacity is 2.97 MJ/(m³ K). In displacements as large as classical thermal motion's, the cubic forces are 26% of the harmonic ones. The strongest bonds set that figure, which says little of a loosely held atom. Over all the modes, most of which carry little heat, the phonons' widths are on average 16.6% of their frequencies, and would be 8.7% without four-phonon scattering. Four-phonon collisions make 37% of the scattering of those that carry the heat.", "Half of the heat is carried by phonons below 95 cm⁻¹, and nine tenths below 399, in a spectrum that reaches 924 and whose widest gap runs from 623 to 777. Half is carried by free paths of over 0.49 nm, in modes that hold 3.3% of the heat capacity. Half is carried by phonons that are faster than 2.1 km/s, and half by those that live longer than 0.26 ps. These medians follow whichever modes still carry the heat, so more scattering can raise them.", "By frequency, in steps of 100 cm⁻¹ from zero, the shares of the heat are 51, 14, 15, 10, 3, 0, 0, 1 and 6%. By branch, counted from the lowest at each wavevector, the first 6 carry 10, 21, 14, 2, 2 and 1%, and the other 48 together 50%.", "These are the 8 modes with the largest shares of the heat on this mesh of 441 wavevectors, each with its number of equivalent wavevectors, its frequency, speed and lifetime, and their joint share: branch 3 at q = (0, 1/9, 0), ×2, 37 cm⁻¹, 5.7 km/s, 2.9 ps, 3.5%; branch 3 at q = (0, 0, 1/7), ×2, 33 cm⁻¹, 4.6 km/s, 3.6 ps, 3.4%; branch 3 at q = (1/7, 0, 0), ×2, 37 cm⁻¹, 4.5 km/s, 3.3 ps, 3.1%; branch 2 at q = (0, 1/9, 0), ×2, 23 cm⁻¹, 3.6 km/s, 4.6 ps, 2.2%; branch 1 at q = (0, 0, 1/7), ×2, 21 cm⁻¹, 3.3 km/s, 4.2 ps, 2.1%; branch 2 at q = (1/7, 1/9, 0), ×4, 33 cm⁻¹, 3.2 km/s, 2.5 ps, 1.9%; branch 2 at q = (1/7, 0, 0), ×2, 25 cm⁻¹, 3.1 km/s, 3.9 ps, 1.8%; branch 1 at q = (1/7, 0, −1/7), ×2, 20 cm⁻¹, 2.3 km/s, 5.2 ps, 1.3%. The modes nearest Γ also stand for the longer waves that the mesh misses, so their shares, and those of the lowest frequencies, depend on the mesh. The four-phonon rates are sampled at random, so the lifetime and share of a mode that is scattered mostly that way can be far off.", "It would be 32% higher without four-phonon scattering, the same with one isotope of each element, and the same by relaxation times, which treat every collision as resisting the flow. Tunnelling between modes gives 65% of it, or 0.63 W/(m K), which is left out of the shares of the heat above. Our own correction for the longest sound waves, which phono3py's mesh samples poorly, gives 4% of the conductivity. In grains of 100 nm, whose walls scatter every phonon, it is 0.95 W/(m K), or 99% as much. That includes 0.63 W/(m K) of tunnelling, which was calculated again with the walls' scattering added to the modes' widths. Of the heat in those grains, tunnelling aside, half is carried below 106 cm⁻¹ and nine tenths below 407, and the lowest three branches carry 43%. With tunnelling, the conductivity within such a grain is 0.94 W/(m K) along a, 1.11 along b and 0.82 along c. Tunnelling isn't calculated again for the mean values without four-phonon scattering and with one isotope of each element, but is held at 0.63 W/(m K).", "By the fitted force constants, the lowest optical mode at Γ is 59 cm⁻¹, with 92% of its kinetic energy on F (66% on F3 and 21% on F4); and the lowest mode of the waves that double the cell, at q = (0, 0, 1/2), is 21 cm⁻¹, with 93% of its kinetic energy on F (68% on F3 and 14% on F1). Under 40 cm⁻¹ the fit can be off by tens of cm⁻¹, and can hide a weak instability. A mode can be low because its atoms are heavy, so these shares needn't show which atom is held most loosely.", "At 600 K its phonons are strongly damped. Heat then also shifts their frequencies, which is left out, and can change the value by a third or more.", "In its harmonic spectrum, by frozen waves, a mode at Γ or on the zone's boundary is too soft, beside the calculation's noise, to be sure of its frequency or that it's real."]}, "run_times": {"this_property": ["Drawing of randomly displaced supercells: 2 s on 4 vCPUs (Intel Xeon).", "r²SCAN single point, 82 runs: from 11 s (72 atoms, 4 k-points) to 2.3 min (90 atoms, 6 k-points) on 4 vCPUs, summing to 42 min.", "r²SCAN DFPT permittivity and Born charges with their ground state (18 atoms, 36 k-points, further k-points of its own for the field's response): 17 s on 4 vCPUs (AMD EPYC 9R45).", "phono3py and FourPhonon, phonon Boltzmann transport with three-phonon scattering and randomly sampled four-phonon processes, after a fit of force constants to given forces (18 atoms, 441 three-phonon q-points): 7.0 min on 16 vCPUs (AMD EPYC).", "Together these used 4.7 vCPU-hours."]}}